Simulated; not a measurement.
{"formula": "Pt5Cu2Al", "space_group": "Pbam", "property": "electric field gradients and quadrupole couplings", "method": {"name": "r²SCAN", "program": "dft", "known_error": "These runs use's own PAW data, which differ from the ground state's."}, "notes": ["The gradients are for atoms at rest. Vzz is the tensor's principal value of largest size. A coupling is the size of eQVzz/h, for the isotope's tabulated quadrupole moment Q (Stone, IAEA, INDC(NDS)-0833, 2021). A site's number counts its element's sites in the structure's order.", "Spin–orbit coupling is left out, which can move the gradients at and beside Pt. In our tests it moved some heavy elements' by next to nothing, and Bi's in Bi₂Se₃ by over half."], "caution": "Some of these results are doubtful; see the notes after them.", "values": {"sites": {"Pt1": {"Vzz_1e21_V_per_m2": 8.61, "asymmetry": 0.29, "Vzz_axis": "at 30° to its shortest bond (to Al)"}, "Pt2": {"Vzz_1e21_V_per_m2": -4.04, "asymmetry": 0.41, "Vzz_axis": "at 65° to its shortest bond (to Al)"}, "Pt3": {"Vzz_1e21_V_per_m2": 9.14, "asymmetry": 0.15, "Vzz_axis": "at 50° to its shortest bond (to Al)"}, "Cu": {"Vzz_1e21_V_per_m2": 0.97, "asymmetry": 0.65, "isotope": "63Cu", "quadrupole_coupling_size_MHz": 5.14, "highest_NQR_line_MHz": 2.75}, "Al": {"Vzz_1e21_V_per_m2": 1.65, "asymmetry": 0.74, "isotope": "27Al", "quadrupole_coupling_size_MHz": 5.86, "highest_NQR_line_MHz": 1.62}}}, "structure": {"cell": {"a": 5.371, "b": 10.697, "c": 3.935}, "sites": [["Pt", "2a", 0, 0, 0], ["Pt", "4g", 0.0392, 0.2593, 0], ["Pt", "4h", 0.2121, 0.6111, 0.5], ["Cu", "4h", 0.2099, 0.8663, 0.5], ["Al", "2c", 0, 0.5, 0]], "relaxed_in": "r²SCAN", "starting_structure": "a calculated one from the Alexandria database"}, "ground_state": {"method": "r²SCAN", "program": "dft", "energy_above_hull_meV_per_atom": 22, "magnetic_order": "none"}, "notes_on_the_results": {"notes": ["At Pt2, a coarser mesh of k-points changes the gradient by 6%.", "By Löwdin's projections in the DFT code, Pt1's d orbitals hold 9.08 electrons, and dxy + dx²−y² − (dxz + dyz)/2 − dz² is −0.11, with z along the axis of Vzz; Pt2's d orbitals hold 9.09 electrons, and dxy + dx²−y² − (dxz + dyz)/2 − dz² is +0.09, with z along the axis of Vzz; Pt3's d orbitals hold 9.09 electrons, and dxy + dx²−y² − (dxz + dyz)/2 − dz² is −0.08, with z along the axis of Vzz. These counts move charge from anions to cations, so they compare only between sites with like neighbours, and to about 0.03 electron. A positive imbalance makes Vzz more positive, but uneven p orbitals, which aren't counted, often outweigh it.", "The gradient at Pt1, Pt2 and Pt3 is what is left of large parts that cancel.", "At Cu and Al, a coarser mesh of k-points may change the gradient by up to a quarter, or by 0.04 × 10²¹ V/m² where it is small.", "We haven't compared a gradient at Pt1, Pt2 and Pt3 with measurement, so the known error doesn't cover it."]}, "run_times": {"this_property": ["r²SCAN single point with electric field gradients (16 atoms, 800 k-points): 86 s on 4 vCPUs (Intel Xeon).", "r²SCAN single point with electric field gradients on a coarser k-mesh as a check (16 atoms, 420 k-points): 2.3 min on 4 vCPUs (Intel Xeon).", "r²SCAN single point (16 atoms, 420 k-points): 50 s on 16 vCPUs (Intel Xeon).", "Together these used 28 vCPU-minutes."]}}